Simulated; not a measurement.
{"formula": "Ti5RhPt4", "space_group": "P4/mmm", "property": "orbital make-up of the electronic states", "method": {"name": "r²SCAN, with Löwdin's projections of the states", "program": "our DFT code", "known_error": "In our tests on 61 crystals, our DFT code and VASP agreed within 0.05 eV on a centre and 1 point on a share nine times in ten, but another choice of orbitals often changes a share by 10 to 60% of itself, and typically moves a centre by 0.1 eV, or by 0.3 for an early metal's d and 0.7 for a metal's p."}, "notes": ["Our DFT code projects the states on free atoms' orbitals, made orthogonal by Löwdin's method, and our own script averages over energy, so counts and shares are approximate.", "A shell's centre is the mean energy of the middle 80% of its filled states, over all its element's atoms, and its marks are the means around their 10% and 90% points. Its count includes its share of the bonds, so a formally empty shell has one too.", "Energies are from the Fermi level, and states are counted down to −12 eV, or −17 for Ti 3d. A shell may have gaps between its marks, so its centre is a mean and needn't be a level. Weight in a distant band can pull a mark far out, and the centre too.", "Densities of states are of both spins, and are converged to about 5%, except beside narrow peaks and in dips. Those at the Fermi level are averaged over about 0.1 eV, so beside a steep edge they take in its tail.", "The rest of the states lies in shells that aren't named, such as most elements' outer s, or in no orbital, as between the atoms. Most metals' empty p shells aren't projected on, so their neighbours' counts and shares take in part of that weight.", "These states are calculated without spin–orbit coupling, which would split Pt 5d.", "The remaining notes are on the crystal's structure and ground state.", "r²SCAN can give a metal moments that are too large, or that the real one lacks, and can choose the wrong order."], "caution": "The crystal's structure or ground state is in some doubt; see the notes after the results.", "values": {"filled_shells": {"Ti 3d": {"electrons_per_atom": 2.8, "centre_eV": -2.18, "lower_mark_eV": -5.3, "upper_mark_eV": -0.3}, "Rh 4d": {"electrons_per_atom": 8.3, "centre_eV": -3.21, "lower_mark_eV": -4.7, "upper_mark_eV": -1.5}, "Pt 5d": {"electrons_per_atom": 8.9, "centre_eV": -4.2, "lower_mark_eV": -5.8, "upper_mark_eV": -2.4}}, "states_at_the_fermi_level_per_eV_per_atom": 0.67, "mean_states_per_eV_per_atom_in_ranges_from_the_fermi_level": {"−1.5 to 0 eV": 0.73, "−0.3 to 0 eV": 0.68, "0 to 0.3 eV": 0.68, "0 to 1.5 eV": 1.04}, "shares_at_the_fermi_level_percent": {"Ti 3d": 70, "Pt 5d": 13, "Rh 4d": 4, "the rest": 13}, "states_at_the_fermi_level_per_eV_per_atom_of_its_element": {"Ti 3d": 0.94, "Rh 4d": 0.27, "Pt 5d": 0.21}}, "structure": {"cell": {"a": 2.834, "c": 18.989}, "sites": [["Ti", "1a", 0, 0, 0], ["Ti", "2g", 0, 0, 0.2029], ["Ti", "2g", 0, 0, 0.4062], ["Rh", "1d", 0.5, 0.5, 0.5], ["Pt", "2h", 0.5, 0.5, 0.1017], ["Pt", "2h", 0.5, 0.5, 0.3046]], "relaxed_in": "r²SCAN", "starting_structure": "a calculated one from the Alexandria database"}, "ground_state": {"method": "r²SCAN", "program": "our DFT code", "energy_above_hull_meV_per_atom": 28, "magnetic_order": "antiferromagnetic", "kind_of_order_is_decided_in_this_method": false}, "notes_on_the_results": {"notes": ["Within 1.5 eV of the Fermi level the density of states, per eV and atom and averaged over about 0.1 eV, is highest (1.38) at the upper end of that range. Within 1.5 eV of the Fermi level it is lowest (0.56) at the lower end of that range.", "The remaining notes are on the crystal's structure and ground state.", "The magnetic order is undecided, since the lowest states are too close to rank with confidence."]}, "run_times": {"this_property": ["Our DFT code, r²SCAN single point with density of states (20 atoms, 432 k-points, 1,587-point k-mesh for the density of states, spin-polarised): 2.4 min on 16 vCPUs (AMD EPYC)."]}}